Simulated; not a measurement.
{"formula": "C20H14CuN10O14S4", "space_group": "P-1", "property": "effective masses", "method": {"name": "r²SCAN+rVV10 without spin–orbit coupling or phonons, as the bare bands' conductivity masses, averaged over each edge's carriers at 300 K", "program": "The DFT code and BoltzTraP2 26.3.1"}, "notes": ["A carrier's mass is the harmonic mean over directions.", "The distance to the next band is the least at one k-point, among the states within 0.1 eV of the edge.", "A density-of-states mass is that of one band with both spins which would hold as many carriers.", "The moments are held in their order, which a real crystal may have lost at 300 K. Another order, even of nearly the same energy, can halve or double a heavy mass.", "Values are capped at 50 mₑ. A heavier mass is only rough, and the interpolation's noise can make it far too light.", "Coordinates of k are in the reciprocal axes of the conventional cell.", "The remaining notes are on the crystal's structure and ground state.", "Without a U, the gap in r²SCAN+rVV10 of a compound with moments on an open d shell can be several times too narrow.", "r²SCAN+rVV10 can choose the wrong magnetic order, or give one to a crystal that really has none."], "caution": "Some of these results are doubtful; see the notes after them.", "structure": {"cell": {"a": 8.895, "b": 9.128, "c": 10.327, "alpha": 65.23, "beta": 86.98, "gamma": 69.23}, "sites": [["Cu", "1a", 0, 0, 0], ["C", "2i", 0.0784, 0.3475, 0.7252], ["C", "2i", 0.0987, 0.1851, 0.7211], ["C", "2i", 0.1449, 0.463, 0.6315], ["C", "2i", 0.2007, 0.071, 0.2329], ["C", "2i", 0.1969, 0.1555, 0.6121], ["C", "2i", 0.2336, 0.424, 0.5287], ["C", "2i", 0.2623, 0.2689, 0.5186], ["C", "2i", 0.2912, 0.9668, 0.1568], ["C", "2i", 0.4508, 0.4502, 0.0488], ["C", "2i", 0.4829, 0.7724, 0.0737], ["O", "2i", 0.0544, 0.7023, 0.0697], ["O", "2i", 0.0405, 0.0748, 0.8001], ["O", "2i", 0.0702, 0.4411, 0.2046], ["O", "2i", 0.1338, 0.9296, 0.6157], ["O", "2i", 0.3131, 0.6558, 0.4652], ["O", "2i", 0.3436, 0.5324, 0.3204], ["O", "2i", 0.3823, 0.9162, 0.5952], ["N", "2i", 0.0213, 0.5956, 0.1769], ["N", "2i", 0.2295, 0.9388, 0.0609], ["N", "2i", 0.2398, 0.9876, 0.6076], ["N", "2i", 0.302, 0.5457, 0.4317], ["N", "2i", 0.3365, 0.83, 0.0118], ["H", "2i", 0.0874, 0.1688, 0.1695], ["H", "2i", 0.127, 0.5828, 0.6388], ["H", "2i", 0.1727, -0.0143, 0.3345], ["H", "2i", 0.2728, 0.1347, 0.2544], ["H", "2i", 0.3399, 0.2364, 0.4426], ["H", "2i", 0.3507, 0.5333, 0.0813], ["H", "2i", 0.4749, 0.6607, 0.8561], ["S", "2i", 0.3497, 0.3764, 0.9541], ["S", "2i", 0.4966, 0.8555, 0.1935]], "relaxed_in": "r²SCAN+rVV10", "starting_structure": "a measured one from the Crystallography Open Database"}, "values": {"electron_mass_mₑ": 24, "electron_masses_by_direction_mₑ": {"at 10° from [01−1]": 9.9, "at 6° from a": 50, "at 15° from [011]": "over 50"}, "electron_density_of_states_mass_mₑ": 6.7, "effective_density_of_conduction_states_at_300_K_per_cm3": 4.4e+20, "conduction_bottom_at": "zone-boundary point k = (0, 0, 0.5)", "distance_to_the_next_conduction_band_of_its_spin_eV": 0.11, "distance_to_the_conduction_bottom_of_the_other_spin_eV": 0.16, "hole_mass_mₑ": 9.6, "hole_masses_by_direction_mₑ": {"at 12° from b": 4.7, "at 12° from the normal to the bc plane": 15, "at 4° from the normal to the ab plane": 32}, "hole_density_of_states_mass_mₑ": 8.0, "effective_density_of_valence_states_at_300_K_per_cm3": 5.7e+20, "valence_top_at": "zone-boundary point k = (0.5, 0.5, 0.5)", "distance_to_the_next_valence_band_of_its_spin_eV": 0.0, "distance_to_the_valence_top_of_the_other_spin_eV": 0.01}, "ground_state": {"method": "r²SCAN+rVV10", "program": "dft", "energy_above_hull_meV_per_atom": 548, "magnetic_order": "ferromagnetic", "kind_of_order_is_decided_in_this_method": false}, "notes_on_the_results": {"notes": ["Electrons, whose edge lies at the zone-boundary point k = (0, 0, 0.5): 9.92 mₑ at 10° from [01−1], 49.5 at 6° from a and 180 at 15° from [011], with a harmonic mean of 23.7. Their density-of-states mass, that of one band with both spins which would hold as many carriers as all their valleys do, is 6.73 mₑ. At the edge's own wavevector, the next band of its spin lies 0.27 eV higher. Among the states within 0.1 eV of the edge, that vertical distance falls to about 0.11 eV. The other spin's edge lies about 0.16 eV higher.", "HSE06 puts the conduction bottom at zone-boundary point k = (0.5, 0.5, 0.5), so the electrons' masses may differ from these.", "The remaining notes are on the crystal's structure and ground state.", "The crystal's relaxation moved far from the starting structure.", "Its volume ends 8% smaller than in the measured structure from which it began. The calculation leaves out thermal and zero-point expansion.", "The magnetic order is undecided, since the lowest states are too close to rank with confidence. The spins lie 8.9 Å or more apart and hardly couple, so they would be paramagnetic at all but the lowest temperatures."], "on_the_method": {"known_error": "We have no test on magnets or on bands as narrow as its electrons' and holes', whose masses depend strongly on the functional, and whose real carriers often hop as small polarons."}}, "run_times": {"this_property": ["r²SCAN+rVV10 single point with band energies, 5 runs (63 atoms, 64 k-points, spin-polarised): from 84 s (bands at 41 k-points) to 4.0 min (bands at 320 k-points) on 16 vCPUs (AMD EPYC), summing to 14 min.", "BoltzTraP2, band interpolation and Boltzmann transport (63 atoms, 12 bands, 342 irreducible k-points): 5 s on 4 vCPUs (Intel Xeon).", "Together these used 3.7 vCPU-hours."]}}